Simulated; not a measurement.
{"formula": "YNbO2(TeO3)2", "space_group": "Cmce", "property": "orbital make-up of the electronic states", "method": {"name": "r²SCAN, with Löwdin's projections of the states", "program": "our DFT code", "known_error": "In our tests on 61 crystals, our DFT code and VASP agreed within 0.05 eV on a centre and 1 point on a share nine times in ten, but another choice of orbitals often changes a share by 10 to 60% of itself, and typically moves a centre by 0.1 eV, or by 0.3 for an early metal's d and 0.7 for a metal's p."}, "notes": ["Our DFT code projects the states on free atoms' orbitals, made orthogonal by Löwdin's method, and our own script averages over energy, so counts and shares are approximate.", "A shell's centre is the mean energy of the middle 80% of its filled states, over all its element's atoms, and its marks are the means around their 10% and 90% points. Its count includes its share of the bonds, so a formally empty shell has one too.", "What a shell has below the lowest energy that is counted, as in the 2s bands of N, O and F, is left out, so its count can be short.", "Energies are from the valence-band top, and states are counted down to −12 eV, or −17 for Te 5s. A shell may have gaps between its marks, so its centre is a mean and needn't be a level. Weight in a distant band can pull a mark far out, and the centre too.", "The shares of the highest filled and the lowest empty state are means over any states that are degenerate with them. Those within 0.3 eV can differ, since a flatter band nearby can outweigh that state.", "The rest of the states lies in shells that aren't named, such as most elements' outer s, or in no orbital, as between the atoms. Most metals' empty p shells aren't projected on, so their neighbours' counts and shares take in part of that weight.", "The d shell of Y is wide enough to take in part of the neighbours' states, so its weight in the filled states can be too high.", "These states are calculated without spin–orbit coupling, which would split Te 5p.", "The remaining notes are on the crystal's structure and ground state.", "The gap in r²SCAN is typically 20 to 30% too narrow, by our tests."], "values": {"filled_shells": {"Y 4d": {"electrons_per_atom": 1.1, "centre_eV": -3.49, "lower_mark_eV": -5.9, "upper_mark_eV": -1.5}, "Nb 4d": {"electrons_per_atom": 2.5, "centre_eV": -3.81, "lower_mark_eV": -5.7, "upper_mark_eV": -2.0}, "Te 5s": {"electrons_per_atom": 1.4, "centre_eV": -8.34, "lower_mark_eV": -10.1, "upper_mark_eV": -1.3}, "Te 5p": {"electrons_per_atom": 1.9, "centre_eV": -4.51, "lower_mark_eV": -5.9, "upper_mark_eV": -1.6}, "O 2p": {"electrons_per_atom": 4.9, "centre_eV": -2.78, "lower_mark_eV": -5.5, "upper_mark_eV": -1.0}}, "shares_within_0.3_eV_of_the_valence_band_top_percent": {"O 2p": 98, "Te 5s": 1, "the rest": 1}, "shares_within_0.3_eV_of_the_conduction_band_bottom_percent": {"Nb 4d": 71, "O 2p": 13, "Te 5p": 10, "Y 4d": 1, "the rest": 4}, "shares_of_the_highest_filled_state_percent": {"O 2p": 98, "Te 5s": 1, "the rest": 1}, "shares_of_the_lowest_empty_state_percent": {"Nb 4d": 77, "O 2p": 12, "Te 5p": 7, "the rest": 3}}, "structure": {"cell": {"a": 7.616, "b": 8.015, "c": 21.968}, "sites": [["Y", "8d", 0.2476, 0, 0], ["Nb", "8e", 0.25, 0.0043, 0.25], ["Te", "8f", 0, 0.1781, 0.1307], ["Te", "8f", 0, 0.1922, 0.3936], ["O", "8e", 0.25, 0.2793, 0.25], ["O", "8f", 0, 0.0153, 0.5645], ["O", "8f", 0, 0.0289, 0.2703], ["O", "8f", 0, 0.0707, 0.0555], ["O", "16g", 0.1858, 0.0403, 0.1605], ["O", "16g", 0.1902, 0.2424, 0.9432]], "relaxed_in": "r²SCAN", "starting_structure": "a calculated one from the Materials Project"}, "ground_state": {"method": "r²SCAN", "program": "our DFT code", "energy_above_hull_meV_per_atom": 0, "magnetic_order": "none"}, "run_times": {"this_property": ["Our DFT code, r²SCAN single point with density of states (48 atoms, 75 k-points, 300-point k-mesh for the density of states): 99 s on 16 vCPUs (AMD EPYC)."]}}